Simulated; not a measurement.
{"formula": "Sr3YFeO6", "space_group": "R-3c", "property": "surface energy and band edges", "of": {"face": "(1 0 -1 1)", "terminations": ["O, with Fe at 0.30 Å beneath it as cut", "O, with Sr at 0.18 Å beneath it as cut"]}, "method": {"name": "r²SCAN+U (U = 2.5 eV on Fe) on a slab", "program": "dft"}, "notes": ["The cut breaks 21.6 Sr–O (2.53 to 2.75 Å), 4.3 Fe–O (2.06 Å) and 2.2 Y–O (2.27 Å) bonds per nm², for the two new faces together.", "The slab's two sides differ, so its energy and stress are their means, and any pair of numbers is in the order of the terminations.", "With a U, the d or f electrons at a face may have several states, and no other was sought.", "The slab is bare and stoichiometric. A learned potential (PET-OMat) chose its cut.", "The remaining notes are on the crystal's structure and ground state.", "In our tests on oxides, the gap in r²SCAN with a U missed measured ones by 0.5 eV on average, and was about as often too wide as too narrow.", "r²SCAN+U can choose the wrong magnetic order, or give one to a crystal that really has none."], "caution": "Some of these results are doubtful; see the notes after them.", "structure": {"cell": {"a": 9.804, "c": 11.37}, "sites": [["Sr", "18e", 0.3664, 0, 0.25], ["Fe", "6b", 0, 0, 0], ["Y", "6a", 0, 0, 0.25], ["O", "36f", 0.021, 0.176, 0.3889]], "relaxed_in": "r²SCAN+U (U = 2.5 eV on Fe)", "starting_structure": "a guess, made by putting other elements into a known structure and scaling its cell", "slab": {"atoms": 132, "thickness_A": 20.4, "surface_cell": {"a": 9.46, "b": 9.8, "gamma": 90.0}}}, "values": {"mean_surface_energy_J_per_m2": null, "ionisation_energy_eV": null, "electron_affinity_eV": null}, "ground_state": {"method": "r²SCAN+U", "program": "dft", "energy_above_hull_meV_per_atom": 27, "magnetic_order": "antiferromagnetic"}, "notes_on_the_results": {"notes": ["As cut, the slab has an electric field inside, from a polar cut or from charge that passes between its sides, and it wasn't relaxed. Another termination of this face needn't have one. Such a field tilts a slab's levels, and makes its energy depend on its thickness. So its figures are unreliable, and none is given as a value."], "on_the_method": {"known_error": "None applies, since it gives no value."}}, "run_times": {"this_property": ["The learned potential PET-OMat, first guess at the structure, which DFT may not use (44 atoms): 9 s on 4 vCPUs (AMD EPYC).", "The learned potential PET-OMat, screening and relaxations of candidate slabs, 4 runs: from 60 s (at most 96 atoms, 1 face) to 6.4 min (at most 200 atoms, 7 faces) on 16 vCPUs, summing to 11 min.", "r²SCAN+U relaxation in a fixed cell, 6 runs (spin-polarised, cell with vacuum): from 3.3 min (88 atoms, 4 k-points, 8 steps) to 11 min (220 atoms, 4 k-points, 4 steps) on 16 vCPUs, summing to 44 min.", "r²SCAN+U relaxation in a fixed cell (132 atoms, 16 k-points, spin-polarised, cell with vacuum, 9 steps): 12 min on 32 vCPUs (AMD EPYC).", "r²SCAN+U single point, 16 runs (spin-polarised): from 35 s (44 atoms, 30 k-points) to 17 min (88 atoms, 36 k-points, cell with vacuum) on 16 vCPUs, summing to 1.9 h.", "r²SCAN+U single point, 5 runs (spin-polarised): from 6.1 min (44 atoms, 360 k-points) to 30 min (132 atoms, 36 k-points, cell with vacuum) on 32 vCPUs, summing to 87 min.", "r²SCAN+U single point with band energies, 3 runs (spin-polarised): from 10 s (44 atoms, 16 k-points, bands at 1 k-point) to 9.9 min (220 atoms, 6 k-points, bands at 14 k-points, cell with vacuum) on 16 vCPUs (AMD EPYC), summing to 17 min.", "HSE06 single point with band energies (44 atoms, 16 k-points, bands at 2 k-points, spin-polarised): 3.1 min on 32 vCPUs (Intel Xeon).", "HSE06 single point, 2 runs (spin-polarised, cell with vacuum): 4.8 min (88 atoms, 4 k-points) and 13 min (132 atoms, 2 k-points) on 16 vCPUs.", "HSE06 single point, with its SCF unconverged (88 atoms, 9 k-points, spin-polarised, cell with vacuum): 20 min on 32 vCPUs (AMD EPYC).", "HSE06 single point, unfinished (88 atoms, 9 k-points, spin-polarised, cell with vacuum): 20 h on 32 vCPUs (Intel Xeon).", "Together these used 759 vCPU-hours.", "These runs were for 5 cuts of its faces together."]}}